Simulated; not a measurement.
{"material": "amorphous Hf₅₈Mg₄₂ oxide", "family": "amorphous high-κ oxides", "design": {"base": "Hf", "second": "Mg", "second_percent": 42, "third": null, "third_percent": 0, "fourth": null, "fourth_percent": 0, "nitrogen": 0}, "nominal_atomic_percent": {"Hf": 22.48, "Mg": 16.28, "O": 61.24}, "method": "One cell of this glass, which learned potentials quenched from the melt and DFT then relaxed. One cell's values scatter about the glass's. Springs kept the hot anions from pairing. So fast a quench leaves more disorder than a real glass has, and the composition may really crystallise or unmix. VASP then calculated the cells in r²SCAN+rVV10 at one k-point, without spin. A cell counts as relaxed if no force is over 0.15 eV/Å. A learned potential proposes how the ions follow a strain or a field, and directions in which it slides are pinned. That can leave one cell's modulus a fifth too high. The moduli are Voigt's averages, an upper bound. Neighbours are counted within 1.32 times the cation's usual distance to its three nearest anions, and their means are over the cations. The mean bond length averages each kind of bond's median. The formation energy is from the elements' crystals and molecules, whose runs had their own cutoff and k-meshes, with no correction. The electrons' responses are plain r²SCAN's. The spectrum is of independent electrons on a finer mesh, with the empty bands raised by HSE06's shift. Tauc's line is fitted where α is 30,000 to 200,000 per cm, and no gap is given where it ends well below the cells' lowest transitions. The index is at 633 nm, from ε∞ in a finite field, with that spectrum's dispersion.", "check_against_measurements": {"summary": "Against measurements on dense films and bulk glasses of oxides and oxynitrides, this method's mean error, and its root-mean-square error in a change, were: density 1% low and 5% (45 cases); Young's modulus 18% low and 21% (29 cases); index 1% high and 3% (34 cases); dielectric constant κ 3% low and 37% (76 cases); Tauc gap 13% low and 23% (31 cases, and 1 with no value). Over amorphous materials of all sorts, they were 1% high and 2% for 50 bond lengths, and 1% high and 13% for 53 coordination numbers. No formation energy or thermal conductivity was compared.", "properties": {"density": {"bar": "met", "least_change_taken_as_resolved": "12%"}, "Young's modulus": {"bar": "missed, with an error in a change of 21% (23% among films), against a bar of 11% and 64% for predicting no change", "least_change_taken_as_resolved": "26%"}, "refractive index": {"bar": "missed, with an error in a change of 4.1% among films, against a bar of 3.5% and 19% for predicting no change", "least_change_taken_as_resolved": "7%"}, "dielectric constant κ": {"bar": "missed, with an error in a change of 37% (45% among films), against a bar of 15% and 90% for predicting no change", "least_change_taken_as_resolved": "57%"}, "Tauc gap": {"bar": "missed, with an error in a change of 23%, against a bar of 9% and 39% for predicting no change", "least_change_taken_as_resolved": "26%"}, "mean bond length": {"bar": "missed, with an error in a change of 2.7% among films, against a bar of 2% and 22% for predicting no change", "least_change_taken_as_resolved": "4%"}, "mean coordination number": {"bar": "missed, with an error in a change of 13% (15% among films), against a bar of 10% and 69% for predicting no change", "least_change_taken_as_resolved": "17%"}}}, "atoms_in_the_cell": {"Hf": 22, "Mg": 16, "O": 60}, "density_g_per_cm3": 7.218, "youngs_modulus_gpa": 129.861, "mean_coordination": 5.421, "mean_bond_length_angstrom": 2.061, "formation_energy_ev_per_atom": -3.457, "static_dielectric_constant": 15.374, "refractive_index": 1.932, "tauc_gap_ev": 5.807, "bulk_modulus_gpa": 113.372, "shear_modulus_gpa": 49.6, "electronic_dielectric_constant": 3.636, "hse06_gap_between_levels_at_gamma_ev": 5.175, "failures": [], "structure_from_the_learned_potential": {"cubic_cell_side_angstrom": 10.687, "positions_angstrom": {"Hf": [[5.09, 9.487, 3.998], [10.64, 7.402, 1.231], [7.831, 6.226, 0.162], [7.915, 6.632, 7.291], [8.249, 2.974, 1.676], [0.952, 2.087, 1.7], [5.201, 4.471, 6.148], [4.71, 8.853, 7.36], [4.789, 1.364, 1.166], [7.667, 10.046, 1.634], [10.469, 5.076, 6.185], [5.991, 3.071, 9.591], [1.401, 9.895, 3.963], [0.782, 0.744, 7.707], [5.943, 1.909, 4.252], [8.832, 7.76, 4.2], [2.856, 4.638, 0.691], [8.517, 2.517, 6.978], [1.595, 10.017, 0.239], [10.388, 4.204, 9.47], [2.213, 6.879, 5.858], [4.919, 8.346, 0.422]], "Mg": [[2.301, 7.437, 9.306], [10.348, 9.017, 6.457], [6.597, 0.102, 9.349], [2.854, 7.287, 2.467], [7.523, 10.141, 6.337], [0.552, 4.927, 2.97], [5.828, 5.633, 2.454], [3.199, 1.117, 5.79], [7.798, 4.381, 4.55], [9.267, 1.263, 9.851], [2.719, 4.078, 7.897], [9.522, 1.67, 4.082], [3.668, 3.93, 3.56], [3.527, 1.097, 8.538], [4.972, 5.832, 8.881], [9.287, 8.94, 9.564]], "O": [[6.85, 3.198, 6.034], [8.816, 0.904, 5.919], [5.842, 4.985, 4.305], [2.318, 2.144, 7.394], [8.73, 8.165, 0.995], [8.393, 8.34, 6.207], [8.936, 4.817, 7.773], [9.875, 5.786, 10.675], [4.969, 8.215, 5.51], [0.874, 4.717, 7.848], [0.266, 7.104, 6.468], [10.039, 10.062, 8.105], [8.623, 5.964, 5.35], [7.618, 4.896, 1.838], [1.188, 10.51, 5.98], [4.871, 7.77, 9.177], [10.173, 2.264, 8.287], [4.317, 3.341, 0.232], [2.016, 10.674, 9.075], [2.766, 0.797, 1.19], [6.614, 5.01, 9.779], [6.065, 6.077, 7.166], [6.684, 2.175, 0.664], [0.192, 0.791, 0.305], [0.487, 8.351, 10.133], [2.126, 3.564, 2.418], [1.228, 3.532, 10.611], [3.37, 10.579, 4.191], [6.511, 9.579, 7.871], [10.148, 3.276, 2.47], [8.73, 0.858, 2.242], [6.091, 0.189, 5.218], [4.269, 2.787, 5.22], [3.069, 5.591, 9.586], [3.992, 10.621, 7.118], [1.494, 6.126, 1.54], [7.331, 8.784, 3.362], [10.222, 9.11, 4.439], [9.918, 6.571, 2.982], [3.906, 5.529, 2.252], [2.783, 7.901, 7.467], [1.221, 5.219, 4.812], [6.189, 6.962, 1.024], [5.839, 10.064, 0.459], [2.945, 8.429, 0.234], [4.825, 2.615, 2.72], [5.928, 0.363, 2.689], [9.069, 3.112, 10.519], [4.446, 8.427, 2.434], [0.686, 1.018, 3.391], [4.973, 1.239, 9.693], [1.014, 9.027, 2.049], [8.199, 7.334, 9.106], [2.275, 7.969, 4.236], [8.249, 10.407, 10.36], [7.678, 2.684, 3.636], [3.394, 5.302, 6.343], [7.392, 1.897, 8.583], [9.621, 3.404, 5.418], [4.753, 3.801, 8.122]]}}, "structure_relaxed_by_dft": {"cubic_cell_side_angstrom": 10.667, "positions_angstrom": {"Hf": [[5.094, 9.461, 3.989], [10.617, 7.388, 1.234], [7.826, 6.211, 0.179], [7.902, 6.624, 7.283], [8.241, 2.953, 1.674], [0.962, 2.08, 1.686], [5.196, 4.464, 6.141], [4.698, 8.825, 7.342], [4.771, 1.357, 1.169], [7.64, 10.036, 1.639], [10.456, 5.077, 6.168], [5.992, 3.059, 9.58], [1.399, 9.883, 3.943], [0.776, 0.743, 7.683], [5.936, 1.903, 4.258], [8.811, 7.749, 4.204], [2.853, 4.622, 0.69], [8.513, 2.538, 6.966], [1.575, 10.003, 0.23], [10.372, 4.191, 9.451], [2.216, 6.875, 5.838], [4.903, 8.332, 0.423]], "Mg": [[2.289, 7.428, 9.289], [10.326, 9.014, 6.438], [6.574, 0.095, 9.333], [2.848, 7.278, 2.449], [7.53, 10.143, 6.358], [0.552, 4.914, 2.961], [5.82, 5.624, 2.445], [3.184, 1.114, 5.773], [7.788, 4.38, 4.517], [9.236, 1.252, 9.808], [2.717, 4.075, 7.864], [9.518, 1.672, 4.079], [3.665, 3.929, 3.56], [3.518, 1.1, 8.513], [4.97, 5.816, 8.877], [9.253, 8.919, 9.55]], "O": [[6.841, 3.196, 6.02], [8.834, 0.915, 5.921], [5.832, 4.97, 4.29], [2.302, 2.144, 7.368], [8.695, 8.135, 1.008], [8.375, 8.329, 6.2], [8.919, 4.791, 7.753], [9.868, 5.768, 10.659], [4.927, 8.175, 5.49], [0.879, 4.721, 7.837], [0.26, 7.1, 6.444], [9.998, 10.053, 8.095], [8.605, 5.953, 5.349], [7.611, 4.88, 1.855], [1.19, 10.482, 5.96], [4.849, 7.754, 9.158], [10.165, 2.272, 8.275], [4.324, 3.33, 0.237], [2.011, 10.645, 9.044], [2.746, 0.798, 1.186], [6.614, 4.994, 9.767], [6.053, 6.069, 7.161], [6.672, 2.153, 0.669], [0.172, 0.796, 0.291], [0.466, 8.342, 10.113], [2.127, 3.56, 2.419], [1.229, 3.514, 10.593], [3.374, 10.563, 4.175], [6.507, 9.532, 7.867], [10.132, 3.271, 2.451], [8.724, 0.854, 2.249], [6.106, 0.174, 5.216], [4.262, 2.778, 5.228], [3.063, 5.584, 9.573], [4.004, 10.607, 7.098], [1.488, 6.107, 1.528], [7.296, 8.756, 3.355], [10.198, 9.105, 4.419], [9.902, 6.557, 2.99], [3.902, 5.527, 2.239], [2.76, 7.903, 7.453], [1.236, 5.215, 4.804], [6.163, 6.936, 1.004], [5.812, 10.052, 0.462], [2.928, 8.417, 0.241], [4.817, 2.608, 2.726], [5.924, 0.36, 2.689], [9.033, 3.103, 10.485], [4.441, 8.409, 2.428], [0.694, 1.029, 3.389], [4.956, 1.234, 9.678], [0.997, 9.02, 2.039], [8.195, 7.304, 9.099], [2.261, 7.959, 4.212], [8.222, 10.382, 10.355], [7.664, 2.672, 3.632], [3.392, 5.302, 6.333], [7.385, 1.878, 8.558], [9.609, 3.411, 5.387], [4.75, 3.791, 8.111]]}}, "run_times": ["melt and quench on the learned potential PET-MAD-S 1.6 (with VASP's single points, to correct its pressure), 6 runs (98 to 101 atoms): 3,012 to 11,733 s each on 4 vCPUs (AMD EPYC, Intel Xeon).", "r²SCAN+rVV10 relaxation in VASP, 6 runs (98 to 101 atoms): 212 to 571 s each on 16 vCPUs (AMD EPYC, Intel Xeon).", "r²SCAN response to a field in VASP, 4 runs (98 atoms): 671 to 1,345 s each on 16 vCPUs (AMD EPYC, Intel Xeon).", "r²SCAN+rVV10 force constants in VASP, 4 runs (98 atoms): 523 to 950 s each on 16 vCPUs (AMD EPYC, Intel Xeon).", "r²SCAN+rVV10 elastic constants in VASP, 6 runs (98 to 101 atoms): 807 to 1,344 s each on 16 vCPUs (AMD EPYC, Intel Xeon).", "HSE06 levels in VASP, 4 runs (98 atoms): 149 to 207 s each on 16 vCPUs (AMD EPYC, Intel Xeon).", "r²SCAN optical spectrum in VASP, 4 runs (98 atoms): 466 to 904 s each on 16 vCPUs (AMD EPYC, Intel Xeon)."]}